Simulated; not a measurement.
{"material": "amorphous Sc₀.₅Si₀.₅O₁.₅N₀.₁₇ on GaN", "family": "amorphous insulators on GaN and silicon carbide", "design": {"channel": "GaN", "host": "Sc", "guest": "Si", "share": 0.5, "nitrogen": 0.1}, "what": "one periodic stack of amorphous Sc₀.₅Si₀.₅O₁.₅N₀.₁₇ and GaN(0001), with two interfaces", "formula": "Ga120Sc22H18N128O74Si22", "method": "Quenched from the melt with the learned potential PET-MAD, and partly relaxed in r²SCAN with the channel's inner planes held. The barriers use this stack's line-up, HSE06 edges for the channel, and dielectric-dependent PBE0 edges for the vibrating glass. The channel is two mirrored halves, whose backs are capped with hydrogen and face each other across a gap.", "check_against_measurements": {"summary": "Barriers for holes were compared with 18 photoemission values from three groups, mostly of simple oxides on GaN. A change of insulator within one group's values was 0.63 eV off, against 1.03 eV for predicting no change, but among the metal oxides alone it was hardly better than predicting no change. Barriers for electrons failed the same check (1.6 eV off, no better than no change), and oxynitrides, the interface's own dipole and the other properties are unchecked.", "properties": {"barrier for holes": {"bar": "missed, with an error in a change of 0.63 eV, where 0.5 was allowed and predicting no change gives 1.03", "least_change_taken_as_resolved": "0.65 eV"}}, "failed": {"barrier for electrons": "an error in a change of 1.63 eV, against a bar of 0.50 and 1.60 for predicting no change"}}, "known_limit": "Against 12 measured cases on GaN and SiC, ten of this method's conduction edges were within about 0.8 eV, as often high as low. MgO's was about 3 eV too low, and that of an oxide of Al and Ti 1.5 eV too high. So a change in the barrier for electrons between insulators was no better than predicting none.", "caveats": ["By our own rule, a cell is partly crystallised if its cations' strongest Bragg peak is over half a perfect crystal's. Glassy ones have 0.15 to 0.4 of it, and some lie between.", "The hybrid's gaps of these glasses can miss those of real films by about 2 eV either way. Silica's is 9.9 eV against a measured 8.9 (Afanas'ev and Stesmans, 2000), and MgO's barriers on GaN are 2.3 eV for holes and 0.1 for electrons, against a measured 1.2 and 2.8 (Supardan and colleagues, 2019)."], "against_photoemission": "This very pair wasn't compared. In the check's SiO₂ on GaN, the barrier for holes is within 0.1 eV of the median of 2 series of measurements (whose values span 1.2 eV). Nitrogen moves the valence edge, and this design may miss by another amount.", "quench_ps": 13.8, "partly_crystallised": false, "strongest_bragg_peak_of_the_cations": 0.176, "barriers_ev": {"electrons": 3.061, "holes": 0.368}, "r2scan_gap_at_one_k_point_ev": 1.504, "largest_force_left_ev_angstrom": 0.126, "structure_from_learned_potential": {"lattice_angstrom": [[9.567, 5.524, 0.0], [-9.567, 5.524, 0.0], [0.0, 0.0, 46.484]], "sites_fractional": [["Ga", 0.0039, 0.4985, 0.603], ["Ga", 0.166, 0.8381, 0.6038], ["Ga", 0.0001, 0.9984, 0.6046], ["Ga", 0.1683, 0.3306, 0.601], ["Ga", 0.3289, 0.6606, 0.6031], ["Ga", 0.3387, 0.1698, 0.6017], ["Ga", 0.5025, 0.5009, 0.6016], ["Ga", 0.667, 0.8305, 0.6062], ["Ga", 0.493, 0.9984, 0.6052], ["Ga", 0.6697, 0.3314, 0.6004], ["Ga", 0.833, 0.6679, 0.6023], ["Ga", 0.8369, 0.1665, 0.603], ["N", 0.1661, 0.6694, 0.5904], ["N", 0.3335, 0.9991, 0.5885], ["N", 0.1671, 0.1627, 0.5899], ["N", 0.3369, 0.5005, 0.5887], ["N", 0.4982, 0.8321, 0.5927], ["N", 0.5047, 0.3361, 0.5878], ["N", 0.6678, 0.6679, 0.5883], ["N", 0.8338, 0.9978, 0.5899], ["N", 0.6649, 0.1593, 0.5905], ["N", 0.838, 0.5011, 0.5902], ["N", 0.9994, 0.8336, 0.5899], ["N", 0.0004, 0.332, 0.5884], ["Ga", 0.1667, 0.6676, 0.5479], ["Ga", 0.3337, 0.9995, 0.5473], ["Ga", 0.1661, 0.1653, 0.5476], ["Ga", 0.3344, 0.5005, 0.547], ["Ga", 0.5005, 0.8335, 0.5489], ["Ga", 0.5002, 0.3338, 0.5466], ["Ga", 0.6668, 0.6674, 0.5472], ["Ga", 0.8333, 0.9991, 0.5481], ["Ga", 0.6661, 0.1644, 0.5478], ["Ga", 0.8346, 0.5009, 0.5475], ["Ga", 0.0002, 0.8339, 0.5478], ["Ga", 0.9997, 0.333, 0.547], ["N", 0.0, 0.5, 0.534], ["N", 0.1667, 0.8333, 0.534], ["N", 0.0, 0.0, 0.534], ["N", 0.1667, 0.3333, 0.534], ["N", 0.3333, 0.6667, 0.534], ["N", 0.3333, 0.1667, 0.534], ["N", 0.5, 0.5, 0.534], ["N", 0.6667, 0.8333, 0.534], ["N", 0.5, 0.0, 0.534], ["N", 0.6667, 0.3333, 0.534], ["N", 0.8333, 0.6667, 0.534], ["N", 0.8333, 0.1667, 0.534], ["Ga", 0.0, 0.5, 0.4919], ["Ga", 0.1667, 0.8333, 0.4919], ["Ga", 0.0, 0.0, 0.4919], ["Ga", 0.1667, 0.3333, 0.4919], ["Ga", 0.3333, 0.6667, 0.4919], ["Ga", 0.3333, 0.1667, 0.4919], ["Ga", 0.5, 0.5, 0.4919], ["Ga", 0.6667, 0.8333, 0.4919], ["Ga", 0.5, 0.0, 0.4919], ["Ga", 0.6667, 0.3333, 0.4919], ["Ga", 0.8333, 0.6667, 0.4919], ["Ga", 0.8333, 0.1667, 0.4919], ["N", 0.1667, 0.6667, 0.4781], ["N", 0.3333, 1.0, 0.4781], ["N", 0.1667, 0.1667, 0.4781], ["N", 0.3333, 0.5, 0.4781], ["N", 0.5, 0.8333, 0.4781], ["N", 0.5, 0.3333, 0.4781], ["N", 0.6667, 0.6667, 0.4781], ["N", 0.8333, 1.0, 0.4781], ["N", 0.6667, 0.1667, 0.4781], ["N", 0.8333, 0.5, 0.4781], ["N", 0.0, 0.8333, 0.4781], ["N", 1.0, 0.3333, 0.4781], ["Ga", 0.1667, 0.6667, 0.436], ["Ga", 0.3333, 1.0, 0.436], ["Ga", 0.1667, 0.1667, 0.436], ["Ga", 0.3333, 0.5, 0.436], ["Ga", 0.5, 0.8333, 0.436], ["Ga", 0.5, 0.3333, 0.436], ["Ga", 0.6667, 0.6667, 0.436], ["Ga", 0.8333, 1.0, 0.436], ["Ga", 0.6667, 0.1667, 0.436], ["Ga", 0.8333, 0.5, 0.436], ["Ga", 0.0, 0.8333, 0.436], ["Ga", 1.0, 0.3333, 0.436], ["N", 0.0, 0.5, 0.4222], ["N", 0.1667, 0.8333, 0.4222], ["N", 0.0, 0.0, 0.4222], ["N", 0.1667, 0.3333, 0.4222], ["N", 0.3333, 0.6667, 0.4222], ["N", 0.3333, 0.1667, 0.4222], ["N", 0.5, 0.5, 0.4222], ["N", 0.6667, 0.8333, 0.4222], ["N", 0.5, 0.0, 0.4222], ["N", 0.6667, 0.3333, 0.4222], ["N", 0.8333, 0.6667, 0.4222], ["N", 0.8333, 0.1667, 0.4222], ["Ga", 0.0, 0.5, 0.3801], ["Ga", 0.1667, 0.8333, 0.3801], ["Ga", 0.0, 0.0, 0.3801], ["Ga", 0.1667, 0.3333, 0.3801], ["Ga", 0.3333, 0.6667, 0.3801], ["Ga", 0.3333, 0.1667, 0.3801], ["Ga", 0.5, 0.5, 0.3801], ["Ga", 0.6667, 0.8333, 0.3801], ["Ga", 0.5, 0.0, 0.3801], ["Ga", 0.6667, 0.3333, 0.3801], ["Ga", 0.8333, 0.6667, 0.3801], ["Ga", 0.8333, 0.1667, 0.3801], ["N", 0.1667, 0.6667, 0.3663], ["N", 0.3333, 1.0, 0.3663], ["N", 0.1667, 0.1667, 0.3663], ["N", 0.3333, 0.5, 0.3663], ["N", 0.5, 0.8333, 0.3663], ["N", 0.5, 0.3333, 0.3663], ["N", 0.6667, 0.6667, 0.3663], ["N", 0.8333, 1.0, 0.3663], ["N", 0.6667, 0.1667, 0.3663], ["N", 0.8333, 0.5, 0.3663], ["N", 0.0, 0.8333, 0.3663], ["N", 1.0, 0.3333, 0.3663], ["H", 0.3333, 1.0, 0.3444], ["H", 0.1667, 0.1667, 0.3444], ["H", 0.3333, 0.5, 0.3444], ["H", 0.5, 0.8333, 0.3444], ["H", 0.6667, 0.6667, 0.3444], ["H", 0.6667, 0.1667, 0.3444], ["H", 0.8333, 0.5, 0.3444], ["H", 0.0, 0.8333, 0.3444], ["H", 1.0, 0.3333, 0.3444], ["Ga", 0.9995, 0.4965, 0.0003], ["Ga", 0.1686, 0.8326, 0.0022], ["Ga", 0.9982, 0.9979, 0.0024], ["Ga", 0.1663, 0.3335, 0.0013], ["Ga", 0.3395, 0.6687, 0.9991], ["Ga", 0.3276, 0.1621, 0.999], ["Ga", 0.5007, 0.5027, 0.9984], ["Ga", 0.6683, 0.8316, 0.999], ["Ga", 0.5037, 0.0003, 0.0025], ["Ga", 0.6664, 0.3324, 0.9971], ["Ga", 0.8314, 0.6659, 0.9988], ["Ga", 0.833, 0.1677, 0.0021], ["N", 0.1691, 0.6643, 0.0123], ["N", 0.3351, 0.0007, 0.0145], ["N", 0.1648, 0.1657, 0.0143], ["N", 0.3332, 0.5006, 0.0136], ["N", 0.5032, 0.8325, 0.0145], ["N", 0.4972, 0.3313, 0.0109], ["N", 0.6665, 0.6646, 0.0145], ["N", 0.8323, 0.9993, 0.0137], ["N", 0.6677, 0.1701, 0.0144], ["N", 0.8333, 0.499, 0.0127], ["N", 0.0009, 0.8315, 0.0146], ["N", 0.9996, 0.3337, 0.0154], ["Ga", 0.1673, 0.6658, 0.0556], ["Ga", 0.3338, 0.0008, 0.0562], ["Ga", 0.1668, 0.1668, 0.0562], ["Ga", 0.3341, 0.5005, 0.0556], ["Ga", 0.5008, 0.8327, 0.0561], ["Ga", 0.5001, 0.3336, 0.0545], ["Ga", 0.6666, 0.6662, 0.0556], ["Ga", 0.8325, 0.9993, 0.0561], ["Ga", 0.6671, 0.1682, 0.0561], ["Ga", 0.8328, 0.4998, 0.0551], ["Ga", 0.9993, 0.8322, 0.0563], ["Ga", 0.0002, 0.3336, 0.0566], ["N", 0.0, 0.5, 0.0696], ["N", 0.1667, 0.8333, 0.0696], ["N", 0.0, 0.0, 0.0696], ["N", 0.1667, 0.3333, 0.0696], ["N", 0.3333, 0.6667, 0.0696], ["N", 0.3333, 0.1667, 0.0696], ["N", 0.5, 0.5, 0.0696], ["N", 0.6667, 0.8333, 0.0696], ["N", 0.5, 0.0, 0.0696], ["N", 0.6667, 0.3333, 0.0696], ["N", 0.8333, 0.6667, 0.0696], ["N", 0.8333, 0.1667, 0.0696], ["Ga", 0.0, 0.5, 0.1117], ["Ga", 0.1667, 0.8333, 0.1117], ["Ga", 0.0, 0.0, 0.1117], ["Ga", 0.1667, 0.3333, 0.1117], ["Ga", 0.3333, 0.6667, 0.1117], ["Ga", 0.3333, 0.1667, 0.1117], ["Ga", 0.5, 0.5, 0.1117], ["Ga", 0.6667, 0.8333, 0.1117], ["Ga", 0.5, 0.0, 0.1117], ["Ga", 0.6667, 0.3333, 0.1117], ["Ga", 0.8333, 0.6667, 0.1117], ["Ga", 0.8333, 0.1667, 0.1117], ["N", 0.1667, 0.6667, 0.1255], ["N", 0.3333, 1.0, 0.1255], ["N", 0.1667, 0.1667, 0.1255], ["N", 0.3333, 0.5, 0.1255], ["N", 0.5, 0.8333, 0.1255], ["N", 0.5, 0.3333, 0.1255], ["N", 0.6667, 0.6667, 0.1255], ["N", 0.8333, 1.0, 0.1255], ["N", 0.6667, 0.1667, 0.1255], ["N", 0.8333, 0.5, 0.1255], ["N", 0.0, 0.8333, 0.1255], ["N", 1.0, 0.3333, 0.1255], ["Ga", 0.1667, 0.6667, 0.1676], ["Ga", 0.3333, 1.0, 0.1676], ["Ga", 0.1667, 0.1667, 0.1676], ["Ga", 0.3333, 0.5, 0.1676], ["Ga", 0.5, 0.8333, 0.1676], ["Ga", 0.5, 0.3333, 0.1676], ["Ga", 0.6667, 0.6667, 0.1676], ["Ga", 0.8333, 1.0, 0.1676], ["Ga", 0.6667, 0.1667, 0.1676], ["Ga", 0.8333, 0.5, 0.1676], ["Ga", 0.0, 0.8333, 0.1676], ["Ga", 1.0, 0.3333, 0.1676], ["N", 0.0, 0.5, 0.1814], ["N", 0.1667, 0.8333, 0.1814], ["N", 0.0, 0.0, 0.1814], ["N", 0.1667, 0.3333, 0.1814], ["N", 0.3333, 0.6667, 0.1814], ["N", 0.3333, 0.1667, 0.1814], ["N", 0.5, 0.5, 0.1814], ["N", 0.6667, 0.8333, 0.1814], ["N", 0.5, 0.0, 0.1814], ["N", 0.6667, 0.3333, 0.1814], ["N", 0.8333, 0.6667, 0.1814], ["N", 0.8333, 0.1667, 0.1814], ["Ga", 0.0, 0.5, 0.2235], ["Ga", 0.1667, 0.8333, 0.2235], ["Ga", 0.0, 0.0, 0.2235], ["Ga", 0.1667, 0.3333, 0.2235], ["Ga", 0.3333, 0.6667, 0.2235], ["Ga", 0.3333, 0.1667, 0.2235], ["Ga", 0.5, 0.5, 0.2235], ["Ga", 0.6667, 0.8333, 0.2235], ["Ga", 0.5, 0.0, 0.2235], ["Ga", 0.6667, 0.3333, 0.2235], ["Ga", 0.8333, 0.6667, 0.2235], ["Ga", 0.8333, 0.1667, 0.2235], ["N", 0.1667, 0.6667, 0.2373], ["N", 0.3333, 1.0, 0.2373], ["N", 0.1667, 0.1667, 0.2373], ["N", 0.3333, 0.5, 0.2373], ["N", 0.5, 0.8333, 0.2373], ["N", 0.5, 0.3333, 0.2373], ["N", 0.6667, 0.6667, 0.2373], ["N", 0.8333, 1.0, 0.2373], ["N", 0.6667, 0.1667, 0.2373], ["N", 0.8333, 0.5, 0.2373], ["N", 0.0, 0.8333, 0.2373], ["N", 1.0, 0.3333, 0.2373], ["H", 0.3333, 1.0, 0.2592], ["H", 0.1667, 0.1667, 0.2592], ["H", 0.3333, 0.5, 0.2592], ["H", 0.5, 0.8333, 0.2592], ["H", 0.6667, 0.6667, 0.2592], ["H", 0.6667, 0.1667, 0.2592], ["H", 0.8333, 0.5, 0.2592], ["H", 0.0, 0.8333, 0.2592], ["H", 1.0, 0.3333, 0.2592], ["Si", 0.1704, 0.4798, 0.654], ["O", 0.8475, 0.1937, 0.9622], ["Sc", 0.6322, 0.6709, 0.8824], ["O", 0.6235, 0.5435, 0.8072], ["Sc", 0.8379, 0.3443, 0.6681], ["N", 0.2275, 0.4316, 0.881], ["O", 0.3079, 0.4911, 0.7319], ["Sc", 0.5222, 0.0687, 0.826], ["O", 0.1236, 0.9359, 0.9161], ["O", 0.7384, 0.512, 0.7327], ["O", 0.6981, 0.9324, 0.6435], ["O", 0.4627, 0.8483, 0.821], ["Si", 0.9782, 0.8218, 0.8959], ["Si", 0.8216, 0.8123, 0.9453], ["Si", 0.5572, 0.6396, 0.7952], ["Si", 0.8338, 0.3321, 0.7873], ["Sc", 0.0328, 0.6262, 0.8169], ["O", 0.7997, 0.0066, 0.7606], ["Sc", 0.536, 0.2812, 0.8929], ["O", 0.6828, 0.3351, 0.9572], ["O", 0.6671, 0.6118, 0.6887], ["O", 0.4984, 0.6743, 0.912], ["Si", 0.6129, 0.8496, 0.8377], ["O", 0.8721, 0.1884, 0.6439], ["O", 0.9867, 0.9542, 0.9606], ["O", 0.4856, 0.5322, 0.9599], ["O", 0.1703, 0.8944, 0.6419], ["Si", 0.0551, 0.3538, 0.8843], ["O", 0.5203, 0.0037, 0.9633], ["N", 0.4166, 0.1828, 0.74], ["O", 0.0597, 0.8975, 0.8659], ["O", 0.3282, 0.1932, 0.8856], ["Sc", 0.0178, 0.9473, 0.6893], ["O", 0.7389, 0.8433, 0.8586], ["Si", 0.8133, 0.9133, 0.7856], ["O", 0.2716, 0.0337, 0.6883], ["N", 0.8333, 0.6744, 0.9584], ["O", 0.862, 0.8086, 0.7691], ["Sc", 0.6389, 0.2891, 0.7247], ["O", 0.9242, 0.764, 0.7068], ["Sc", 0.4918, 0.8067, 0.6598], ["N", 0.6764, 0.8146, 0.9583], ["O", 0.8495, 0.5221, 0.8461], ["Sc", 0.8052, 0.0228, 0.8819], ["O", 0.1506, 0.4407, 0.6875], ["O", 0.1337, 0.3292, 0.9628], ["O", 0.5187, 0.7749, 0.6963], ["O", 0.0089, 0.4702, 0.8772], ["O", 0.3152, 0.9957, 0.8405], ["O", 0.1945, 0.363, 0.639], ["Si", 0.8519, 0.041, 0.6572], ["Si", 0.3181, 0.0135, 0.6555], ["O", 0.6737, 0.3138, 0.6406], ["Si", 0.5132, 0.6801, 0.947], ["O", 0.992, 0.4691, 0.9587], ["O", 0.3945, 0.592, 0.803], ["N", 0.9362, 0.6533, 0.9], ["Sc", 0.2893, 0.9913, 0.8827], ["Sc", 0.3244, 0.3373, 0.8624], ["O", 0.7487, 0.2156, 0.7006], ["O", 0.943, 0.0132, 0.8075], ["O", 0.4615, 0.082, 0.9134], ["O", 0.4332, 0.8081, 0.7511], ["Sc", 0.8476, 0.1475, 0.73], ["Sc", 0.8451, 0.5187, 0.939], ["Si", 0.1922, 0.3642, 0.714], ["O", 0.2172, 0.0637, 0.7836], ["O", 0.5449, 0.2994, 0.6887], ["Sc", 0.0754, 0.8963, 0.7614], ["O", 0.2649, 0.1204, 0.9609], ["Si", 0.6501, 0.617, 0.6544], ["O", 0.0252, 0.4759, 0.6427], ["Sc", 0.0174, 0.2096, 0.8215], ["Sc", 0.4709, 0.674, 0.7325], ["O", 0.0489, 0.7986, 0.8048], ["Sc", 0.644, 0.3828, 0.8281], ["Si", 0.8016, 0.6026, 0.7027], ["O", 0.2157, 0.6322, 0.8395], ["O", 0.7584, 0.3901, 0.9007], ["Si", 0.3328, 0.6923, 0.8145], ["N", 0.3848, 0.1741, 0.6404], ["O", 0.9715, 0.0046, 0.6446], ["O", 0.0457, 0.2674, 0.7297], ["O", 0.6677, 0.014, 0.8464], ["O", 0.977, 0.3404, 0.7983], ["O", 0.3848, 0.7096, 0.9586], ["O", 0.4121, 0.9975, 0.7811], ["Sc", 0.6567, 0.1464, 0.9366], ["O", 0.4929, 0.702, 0.856], ["O", 0.8777, 0.0303, 0.6912], ["Si", 0.3837, 0.1334, 0.7754], ["O", 0.2961, 0.6382, 0.6441], ["O", 0.3006, 0.8065, 0.8977], ["O", 0.8472, 0.5093, 0.6846], ["O", 0.5839, 0.6271, 0.7611], ["O", 0.2607, 0.2674, 0.7023], ["O", 0.4827, 0.2426, 0.7996], ["Si", 0.2854, 0.1434, 0.7161], ["Si", 0.3226, 0.8395, 0.7653], ["N", 0.6634, 0.8093, 0.8048], ["O", 0.548, 0.4595, 0.8699], ["O", 0.9655, 0.2128, 0.8639], ["O", 0.9865, 0.295, 0.9161], ["O", 0.1214, 0.0323, 0.7267], ["O", 0.5591, 0.6782, 0.6392], ["O", 0.6963, 0.0422, 0.9095], ["O", 0.8614, 0.4981, 0.7885], ["O", 0.7113, 0.2488, 0.8107], ["O", 0.1976, 0.8328, 0.7467], ["Sc", 0.7565, 0.5991, 0.7713], ["O", 0.1833, 0.8549, 0.9615], ["Si", 0.5307, 0.3046, 0.6551], ["Si", 0.8855, 0.5102, 0.8799], ["Sc", 0.3178, 0.6454, 0.8799], ["O", 0.7782, 0.2702, 0.7551], ["O", 0.4352, 0.9627, 0.647], ["Si", 0.9969, 0.3231, 0.9502], ["Si", 0.1422, 0.973, 0.9501], ["Sc", 0.3637, 0.8786, 0.9368], ["O", 0.5437, 0.4534, 0.6424], ["Sc", 0.1382, 0.9931, 0.8263], ["N", 0.8418, 0.8409, 0.9088], ["O", 0.1904, 0.2113, 0.8317], ["O", 0.8039, 0.6814, 0.6408], ["O", 0.2374, 0.7109, 0.7896], ["O", 0.566, 0.2238, 0.8557]]}, "structure_after_r2scan": {"lattice_angstrom": [[9.567, 5.524, 0.0], [-9.567, 5.524, 0.0], [0.0, 0.0, 46.484]], "sites_fractional": [["Ga", 0.0032, 0.4985, 0.6034], ["Ga", 0.166, 0.8385, 0.604], ["Ga", 0.9992, 0.9985, 0.6049], ["Ga", 0.1674, 0.3305, 0.6014], ["Ga", 0.3281, 0.6603, 0.6034], ["Ga", 0.3386, 0.1699, 0.6021], ["Ga", 0.5024, 0.502, 0.602], ["Ga", 0.666, 0.8305, 0.6064], ["Ga", 0.4928, 0.9983, 0.6056], ["Ga", 0.6687, 0.3314, 0.601], ["Ga", 0.8325, 0.6685, 0.6027], ["Ga", 0.8364, 0.1667, 0.6035], ["N", 0.1657, 0.6695, 0.5905], ["N", 0.3336, 0.9994, 0.5886], ["N", 0.1667, 0.1628, 0.5901], ["N", 0.3361, 0.5004, 0.5888], ["N", 0.4973, 0.8318, 0.5926], ["N", 0.5044, 0.3367, 0.588], ["N", 0.6675, 0.6682, 0.5883], ["N", 0.8333, 0.9983, 0.5901], ["N", 0.6647, 0.16, 0.5907], ["N", 0.8372, 0.5012, 0.5905], ["N", 0.9991, 0.834, 0.59], ["N", 0.9998, 0.3322, 0.5886], ["Ga", 0.1665, 0.6676, 0.5481], ["Ga", 0.3337, 0.9996, 0.5475], ["Ga", 0.1661, 0.1653, 0.5479], ["Ga", 0.3343, 0.5005, 0.5472], ["Ga", 0.5004, 0.8336, 0.549], ["Ga", 0.5002, 0.3339, 0.5468], ["Ga", 0.6668, 0.6674, 0.5473], ["Ga", 0.8333, 0.9993, 0.5483], ["Ga", 0.666, 0.1644, 0.548], ["Ga", 0.8345, 0.5009, 0.5478], ["Ga", 0.0001, 0.834, 0.548], ["Ga", 0.9996, 0.333, 0.5472], ["N", 0.0, 0.5, 0.534], ["N", 0.1667, 0.8333, 0.534], ["N", 0.0, 0.0, 0.534], ["N", 0.1667, 0.3333, 0.534], ["N", 0.3333, 0.6667, 0.534], ["N", 0.3333, 0.1667, 0.534], ["N", 0.5, 0.5, 0.534], ["N", 0.6667, 0.8333, 0.534], ["N", 0.5, 0.0, 0.534], ["N", 0.6667, 0.3333, 0.534], ["N", 0.8333, 0.6667, 0.534], ["N", 0.8333, 0.1667, 0.534], ["Ga", 0.0, 0.5, 0.4919], ["Ga", 0.1667, 0.8333, 0.4919], ["Ga", 0.0, 0.0, 0.4919], ["Ga", 0.1667, 0.3333, 0.4919], ["Ga", 0.3333, 0.6667, 0.4919], ["Ga", 0.3333, 0.1667, 0.4919], ["Ga", 0.5, 0.5, 0.4919], ["Ga", 0.6667, 0.8333, 0.4919], ["Ga", 0.5, 0.0, 0.4919], ["Ga", 0.6667, 0.3333, 0.4919], ["Ga", 0.8333, 0.6667, 0.4919], ["Ga", 0.8333, 0.1667, 0.4919], ["N", 0.1667, 0.6667, 0.4781], ["N", 0.3333, 1.0, 0.4781], ["N", 0.1667, 0.1667, 0.4781], ["N", 0.3333, 0.5, 0.4781], ["N", 0.5, 0.8333, 0.4781], ["N", 0.5, 0.3333, 0.4781], ["N", 0.6667, 0.6667, 0.4781], ["N", 0.8333, 1.0, 0.4781], ["N", 0.6667, 0.1667, 0.4781], ["N", 0.8333, 0.5, 0.4781], ["N", 0.0, 0.8333, 0.4781], ["N", 1.0, 0.3333, 0.4781], ["Ga", 0.1667, 0.6667, 0.436], ["Ga", 0.3333, 1.0, 0.436], ["Ga", 0.1667, 0.1667, 0.436], ["Ga", 0.3333, 0.5, 0.436], ["Ga", 0.5, 0.8333, 0.436], ["Ga", 0.5, 0.3333, 0.436], ["Ga", 0.6667, 0.6667, 0.436], ["Ga", 0.8333, 1.0, 0.436], ["Ga", 0.6667, 0.1667, 0.436], ["Ga", 0.8333, 0.5, 0.436], ["Ga", 0.0, 0.8333, 0.436], ["Ga", 1.0, 0.3333, 0.436], ["N", 0.0, 0.5, 0.4222], ["N", 0.1667, 0.8333, 0.4222], ["N", 0.0, 0.0, 0.4222], ["N", 0.1667, 0.3333, 0.4222], ["N", 0.3333, 0.6667, 0.4222], ["N", 0.3333, 0.1667, 0.4222], ["N", 0.5, 0.5, 0.4222], ["N", 0.6667, 0.8333, 0.4222], ["N", 0.5, 0.0, 0.4222], ["N", 0.6667, 0.3333, 0.4222], ["N", 0.8333, 0.6667, 0.4222], ["N", 0.8333, 0.1667, 0.4222], ["Ga", 0.0, 0.5, 0.3801], ["Ga", 0.1667, 0.8333, 0.3801], ["Ga", 0.0, 0.0, 0.3801], ["Ga", 0.1667, 0.3333, 0.3801], ["Ga", 0.3333, 0.6667, 0.3801], ["Ga", 0.3333, 0.1667, 0.3801], ["Ga", 0.5, 0.5, 0.3801], ["Ga", 0.6667, 0.8333, 0.3801], ["Ga", 0.5, 0.0, 0.3801], ["Ga", 0.6667, 0.3333, 0.3801], ["Ga", 0.8333, 0.6667, 0.3801], ["Ga", 0.8333, 0.1667, 0.3801], ["N", 0.1667, 0.6667, 0.3663], ["N", 0.3333, 1.0, 0.3663], ["N", 0.1667, 0.1667, 0.3663], ["N", 0.3333, 0.5, 0.3663], ["N", 0.5, 0.8333, 0.3663], ["N", 0.5, 0.3333, 0.3663], ["N", 0.6667, 0.6667, 0.3663], ["N", 0.8333, 1.0, 0.3663], ["N", 0.6667, 0.1667, 0.3663], ["N", 0.8333, 0.5, 0.3663], ["N", 0.0, 0.8333, 0.3663], ["N", 1.0, 0.3333, 0.3663], ["H", 0.3333, 1.0, 0.3444], ["H", 0.1667, 0.1667, 0.3444], ["H", 0.3333, 0.5, 0.3444], ["H", 0.5, 0.8333, 0.3444], ["H", 0.6667, 0.6667, 0.3444], ["H", 0.6667, 0.1667, 0.3444], ["H", 0.8333, 0.5, 0.3444], ["H", 0.0, 0.8333, 0.3444], ["H", 1.0, 0.3333, 0.3444], ["Ga", 0.999, 0.498, 0.0003], ["Ga", 0.1683, 0.8342, 0.0021], ["Ga", 0.9978, 0.9991, 0.0022], ["Ga", 0.1653, 0.3347, 0.001], ["Ga", 0.339, 0.6702, 0.9991], ["Ga", 0.3267, 0.163, 0.9987], ["Ga", 0.4999, 0.5041, 0.9986], ["Ga", 0.6673, 0.8323, 0.9991], ["Ga", 0.5035, 0.0018, 0.0023], ["Ga", 0.6661, 0.3337, 0.9973], ["Ga", 0.8307, 0.6672, 0.9988], ["Ga", 0.8322, 0.1688, 0.002], ["N", 0.1687, 0.6659, 0.0124], ["N", 0.3349, 0.002, 0.0144], ["N", 0.164, 0.1671, 0.0142], ["N", 0.3321, 0.5017, 0.0136], ["N", 0.5027, 0.8339, 0.0145], ["N", 0.4963, 0.3324, 0.011], ["N", 0.666, 0.6657, 0.0146], ["N", 0.8322, 0.0006, 0.0137], ["N", 0.6675, 0.1713, 0.0146], ["N", 0.8333, 0.5006, 0.0129], ["N", 0.0008, 0.8331, 0.0146], ["N", 0.999, 0.335, 0.0154], ["Ga", 0.1673, 0.666, 0.0555], ["Ga", 0.3339, 0.001, 0.0561], ["Ga", 0.1667, 0.167, 0.056], ["Ga", 0.3337, 0.5006, 0.0555], ["Ga", 0.5008, 0.833, 0.0559], ["Ga", 0.4998, 0.3335, 0.0544], ["Ga", 0.6666, 0.6663, 0.0556], ["Ga", 0.8325, 0.9995, 0.0559], ["Ga", 0.6669, 0.1682, 0.056], ["Ga", 0.8329, 0.5001, 0.055], ["Ga", 0.9993, 0.8324, 0.0561], ["Ga", 0.0001, 0.3338, 0.0565], ["N", 0.0, 0.5, 0.0696], ["N", 0.1667, 0.8333, 0.0696], ["N", 0.0, 0.0, 0.0696], ["N", 0.1667, 0.3333, 0.0696], ["N", 0.3333, 0.6667, 0.0696], ["N", 0.3333, 0.1667, 0.0696], ["N", 0.5, 0.5, 0.0696], ["N", 0.6667, 0.8333, 0.0696], ["N", 0.5, 0.0, 0.0696], ["N", 0.6667, 0.3333, 0.0696], ["N", 0.8333, 0.6667, 0.0696], ["N", 0.8333, 0.1667, 0.0696], ["Ga", 0.0, 0.5, 0.1117], ["Ga", 0.1667, 0.8333, 0.1117], ["Ga", 0.0, 0.0, 0.1117], ["Ga", 0.1667, 0.3333, 0.1117], ["Ga", 0.3333, 0.6667, 0.1117], ["Ga", 0.3333, 0.1667, 0.1117], ["Ga", 0.5, 0.5, 0.1117], ["Ga", 0.6667, 0.8333, 0.1117], ["Ga", 0.5, 0.0, 0.1117], ["Ga", 0.6667, 0.3333, 0.1117], ["Ga", 0.8333, 0.6667, 0.1117], ["Ga", 0.8333, 0.1667, 0.1117], ["N", 0.1667, 0.6667, 0.1255], ["N", 0.3333, 1.0, 0.1255], ["N", 0.1667, 0.1667, 0.1255], ["N", 0.3333, 0.5, 0.1255], ["N", 0.5, 0.8333, 0.1255], ["N", 0.5, 0.3333, 0.1255], ["N", 0.6667, 0.6667, 0.1255], ["N", 0.8333, 1.0, 0.1255], ["N", 0.6667, 0.1667, 0.1255], ["N", 0.8333, 0.5, 0.1255], ["N", 0.0, 0.8333, 0.1255], ["N", 1.0, 0.3333, 0.1255], ["Ga", 0.1667, 0.6667, 0.1676], ["Ga", 0.3333, 1.0, 0.1676], ["Ga", 0.1667, 0.1667, 0.1676], ["Ga", 0.3333, 0.5, 0.1676], ["Ga", 0.5, 0.8333, 0.1676], ["Ga", 0.5, 0.3333, 0.1676], ["Ga", 0.6667, 0.6667, 0.1676], ["Ga", 0.8333, 1.0, 0.1676], ["Ga", 0.6667, 0.1667, 0.1676], ["Ga", 0.8333, 0.5, 0.1676], ["Ga", 0.0, 0.8333, 0.1676], ["Ga", 1.0, 0.3333, 0.1676], ["N", 0.0, 0.5, 0.1814], ["N", 0.1667, 0.8333, 0.1814], ["N", 0.0, 0.0, 0.1814], ["N", 0.1667, 0.3333, 0.1814], ["N", 0.3333, 0.6667, 0.1814], ["N", 0.3333, 0.1667, 0.1814], ["N", 0.5, 0.5, 0.1814], ["N", 0.6667, 0.8333, 0.1814], ["N", 0.5, 0.0, 0.1814], ["N", 0.6667, 0.3333, 0.1814], ["N", 0.8333, 0.6667, 0.1814], ["N", 0.8333, 0.1667, 0.1814], ["Ga", 0.0, 0.5, 0.2235], ["Ga", 0.1667, 0.8333, 0.2235], ["Ga", 0.0, 0.0, 0.2235], ["Ga", 0.1667, 0.3333, 0.2235], ["Ga", 0.3333, 0.6667, 0.2235], ["Ga", 0.3333, 0.1667, 0.2235], ["Ga", 0.5, 0.5, 0.2235], ["Ga", 0.6667, 0.8333, 0.2235], ["Ga", 0.5, 0.0, 0.2235], ["Ga", 0.6667, 0.3333, 0.2235], ["Ga", 0.8333, 0.6667, 0.2235], ["Ga", 0.8333, 0.1667, 0.2235], ["N", 0.1667, 0.6667, 0.2373], ["N", 0.3333, 1.0, 0.2373], ["N", 0.1667, 0.1667, 0.2373], ["N", 0.3333, 0.5, 0.2373], ["N", 0.5, 0.8333, 0.2373], ["N", 0.5, 0.3333, 0.2373], ["N", 0.6667, 0.6667, 0.2373], ["N", 0.8333, 1.0, 0.2373], ["N", 0.6667, 0.1667, 0.2373], ["N", 0.8333, 0.5, 0.2373], ["N", 0.0, 0.8333, 0.2373], ["N", 1.0, 0.3333, 0.2373], ["H", 0.3333, 1.0, 0.2592], ["H", 0.1667, 0.1667, 0.2592], ["H", 0.3333, 0.5, 0.2592], ["H", 0.5, 0.8333, 0.2592], ["H", 0.6667, 0.6667, 0.2592], ["H", 0.6667, 0.1667, 0.2592], ["H", 0.8333, 0.5, 0.2592], ["H", 0.0, 0.8333, 0.2592], ["H", 1.0, 0.3333, 0.2592], ["Si", 0.1689, 0.4793, 0.6543], ["O", 0.8448, 0.1957, 0.9624], ["Sc", 0.6266, 0.6689, 0.8822], ["O", 0.6181, 0.5451, 0.8076], ["Sc", 0.8363, 0.3446, 0.6688], ["N", 0.2205, 0.4303, 0.8815], ["O", 0.3053, 0.4872, 0.7328], ["Sc", 0.5167, 0.067, 0.8261], ["O", 0.1175, 0.9327, 0.9162], ["O", 0.7329, 0.51, 0.7329], ["O", 0.6963, 0.9315, 0.6437], ["O", 0.4558, 0.8466, 0.8215], ["Si", 0.9715, 0.8207, 0.8958], ["Si", 0.8184, 0.8132, 0.9452], ["Si", 0.5511, 0.6399, 0.7955], ["Si", 0.8281, 0.3327, 0.7876], ["Sc", 0.0256, 0.623, 0.8167], ["O", 0.794, 0.0078, 0.7609], ["Sc", 0.5286, 0.2793, 0.8923], ["O", 0.6825, 0.338, 0.9578], ["O", 0.6648, 0.6121, 0.6888], ["O", 0.4948, 0.673, 0.9122], ["Si", 0.6069, 0.8485, 0.8379], ["O", 0.8696, 0.188, 0.6443], ["O", 0.9843, 0.954, 0.9609], ["O", 0.4831, 0.5339, 0.9604], ["O", 0.1705, 0.8941, 0.642], ["Si", 0.0476, 0.3532, 0.8843], ["O", 0.5201, 0.01, 0.9634], ["N", 0.4123, 0.1819, 0.7402], ["O", 0.0538, 0.8957, 0.8659], ["O", 0.3211, 0.1894, 0.8858], ["Sc", 0.0119, 0.9458, 0.6903], ["O", 0.7334, 0.8423, 0.8585], ["Si", 0.8073, 0.9137, 0.7857], ["O", 0.2742, 0.0335, 0.6887], ["N", 0.8323, 0.6764, 0.9586], ["O", 0.8558, 0.8091, 0.7693], ["Sc", 0.6336, 0.2872, 0.7254], ["O", 0.919, 0.7628, 0.7082], ["Sc", 0.4895, 0.8052, 0.6601], ["N", 0.6736, 0.815, 0.9586], ["O", 0.8417, 0.5191, 0.8459], ["Sc", 0.7977, 0.0205, 0.8821], ["O", 0.1526, 0.4437, 0.6878], ["O", 0.1303, 0.3305, 0.9627], ["O", 0.5168, 0.7696, 0.6962], ["O", 0.002, 0.4699, 0.8773], ["O", 0.3096, 0.9953, 0.8406], ["O", 0.1903, 0.3607, 0.6394], ["Si", 0.8498, 0.0404, 0.6573], ["Si", 0.3174, 0.0136, 0.6559], ["O", 0.6723, 0.3134, 0.6411], ["Si", 0.5105, 0.6812, 0.947], ["O", 0.9895, 0.4709, 0.959], ["O", 0.3883, 0.5915, 0.8032], ["N", 0.924, 0.6506, 0.8997], ["Sc", 0.282, 0.9871, 0.8829], ["Sc", 0.3164, 0.3344, 0.8629], ["O", 0.745, 0.2162, 0.7008], ["O", 0.9366, 0.0139, 0.8076], ["O", 0.4573, 0.0817, 0.9135], ["O", 0.4299, 0.8097, 0.7512], ["Sc", 0.843, 0.1486, 0.7305], ["Sc", 0.841, 0.5195, 0.9388], ["Si", 0.1901, 0.3631, 0.7142], ["O", 0.2117, 0.0628, 0.7837], ["O", 0.5432, 0.3012, 0.6891], ["Sc", 0.0701, 0.895, 0.762], ["O", 0.2614, 0.1197, 0.961], ["Si", 0.6486, 0.6175, 0.6546], ["O", 0.024, 0.4762, 0.643], ["Sc", 0.0123, 0.2099, 0.8217], ["Sc", 0.4649, 0.6728, 0.733], ["O", 0.043, 0.7958, 0.8044], ["Sc", 0.6379, 0.3814, 0.8274], ["Si", 0.7977, 0.6015, 0.7032], ["O", 0.2086, 0.6311, 0.8393], ["O", 0.7512, 0.3873, 0.9008], ["Si", 0.3263, 0.6918, 0.8145], ["N", 0.3834, 0.1745, 0.6409], ["O", 0.9704, 0.0057, 0.6448], ["O", 0.0419, 0.2664, 0.7292], ["O", 0.6595, 0.0117, 0.8472], ["O", 0.9729, 0.3462, 0.799], ["O", 0.3837, 0.7122, 0.959], ["O", 0.4077, 0.9979, 0.7816], ["Sc", 0.6555, 0.1506, 0.9359], ["O", 0.4875, 0.6998, 0.8561], ["O", 0.8727, 0.028, 0.6913], ["Si", 0.3784, 0.1331, 0.7756], ["O", 0.295, 0.6371, 0.6441], ["O", 0.2956, 0.8053, 0.8979], ["O", 0.8453, 0.5109, 0.6847], ["O", 0.578, 0.6266, 0.7613], ["O", 0.2573, 0.2661, 0.7021], ["O", 0.4767, 0.2443, 0.7994], ["Si", 0.2829, 0.1426, 0.716], ["Si", 0.3189, 0.8411, 0.7654], ["N", 0.657, 0.8101, 0.8048], ["O", 0.5389, 0.457, 0.8707], ["O", 0.9579, 0.2115, 0.8641], ["O", 0.9786, 0.2957, 0.9162], ["O", 0.1183, 0.0313, 0.7264], ["O", 0.5567, 0.677, 0.639], ["O", 0.6884, 0.0353, 0.9106], ["O", 0.8504, 0.4961, 0.7888], ["O", 0.7048, 0.2457, 0.8104], ["O", 0.1952, 0.8358, 0.7467], ["Sc", 0.7499, 0.5999, 0.7715], ["O", 0.1832, 0.8561, 0.9616], ["Si", 0.5296, 0.3049, 0.6556], ["Si", 0.877, 0.5077, 0.8796], ["Sc", 0.3119, 0.6445, 0.8798], ["O", 0.7752, 0.2717, 0.7552], ["O", 0.4349, 0.963, 0.6471], ["Si", 0.9934, 0.3248, 0.9501], ["Si", 0.1393, 0.9721, 0.95], ["Sc", 0.3667, 0.8826, 0.9363], ["O", 0.544, 0.454, 0.6426], ["Sc", 0.1339, 0.9929, 0.8266], ["N", 0.8374, 0.8424, 0.909], ["O", 0.1818, 0.2068, 0.8325], ["O", 0.8029, 0.684, 0.641], ["O", 0.2332, 0.7118, 0.7894], ["O", 0.5606, 0.2239, 0.8552]]}, "definitions": "The barrier for holes is the channel's valence edge less the insulator's, and that for electrons is the insulator's conduction edge less the channel's. By our own rule, the glass's valence edge passes over one filled level for every 20 anions, which in oxides usually puts it 0.2 to 0.7 eV under the highest, and with nitrogen can put it further. Its conduction edge passes over up to as many empty levels that are spread over fewer than ten atoms.", "run_times": ["r²SCAN and HSE06 on the channel's crystal (4 atoms): 11 s on 16 vCPUs (Intel Xeon).", "melt, quench and vibrations of the glass with PET-MAD, 6 runs (112 atoms): 2,454 to 2,756 s each on 4 vCPUs (AMD EPYC).", "r²SCAN relaxation of the glass in the DFT code, 6 runs (112 atoms): 258 to 457 s each on 16 vCPUs (Intel Xeon).", "levels of the glass in the DFT code, once with HSE06 and twice with dielectric-dependent PBE0, 6 runs (112 atoms): 338 to 766 s each on 16 vCPUs (Intel Xeon).", "melt and quench of the insulator on the channel with PET-MAD, 10 runs (294 atoms): 1,019 to 3,264 s each on 16 vCPUs (AMD EPYC, Intel Xeon).", "r²SCAN relaxation of the stack in the DFT code, 10 runs (384 atoms): 346 to 936 s each on 16 vCPUs (Intel Xeon)."]}